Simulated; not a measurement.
{"material": "Ni₃Sn₄ on GaSb(001)", "family": "metallic compounds on III–V and II–VI semiconductors", "design": {"semiconductor": "GaSb", "face": "(001)", "contact": "Ni3Sn4"}, "name": "Ni₃Sn₄ on GaSb(001)", "semiconductor": "GaSb", "semiconductor_face": "(001)", "contact": "Ni3Sn4", "contact_structure": "relaxed from COD 2106093", "contact_space_group": "C2/m", "spin": "none, so any magnetic order is left out", "terminating_element": null, "segregated_element": null, "method": "Periodic cells of alternating semiconductor and contact, each with two interfaces and its own orientation of the contact, which takes the strain. The learned potential PET-MAD chose each cell's endings and arrangement. Our DFT code then relaxed all but the semiconductor's middle in r²SCAN (PAW, 480 eV). A barrier joins r²SCAN's Fermi level to the bulk's HSE06 band edges through the electrostatic potential in that middle, with spin–orbit coupling in the valence edge. It and the interface energy are means of the cell's two interfaces. The interface energy is against the bulk semiconductor and the strained contact, whose strain energy is the learned potential's, at the chemical potentials given, which are in the middle of any range that is left free, and against the pure element for any added atoms. That with no reservoir has each cell at the potentials that favour it least, of those that the two crystals allow. A relaxation has settled once its forces are under 0.12 eV/Å and the next step promises under 0.03 eV, or once they are under 0.35 eV/Å and two steps have gained under 0.03 eV.", "check_against_measurements": {"summary": "This method failed its comparison with measurements on such contacts. Against 47 published barriers of cleanly laid contacts on III–V crystals, nearly all pure metals and two on an antimony-covered face, it was 0.30 eV off (root mean square), and 0.19 eV too low on average. The difference between two contacts on one crystal was 0.22 eV off, which is worse than the 0.17 eV of predicting none, though the difference between two semiconductors under one metal did beat that. These compounds, the ordered alloys and interface energies are unchecked. So these values are this method's, and aren't known to be a real contact's.", "properties": {}}, "notes": ["with one cell, the barrier is that of the arrangement found, and another search could give a different one", "every interface is clean and at 0 K; the search lets the outer 3 to 4 Å of each crystal mix, which for a reactive metal can take up most or all of the contact, as that may be only 11 Å thick", "the search is short and can miss the lowest arrangement, and the barriers have no image lowering or band bending", "the k-mesh is shifted to leave out the zone's centre, so states at a band's very edge aren't sampled; a negative barrier means that the Fermi level lies in the band, and its size is rough", "VASP supplied the band edges' small steps from the k-mesh to the true extrema, and the spin–orbit shift"], "electron_barrier_eV": 0.41, "hole_barrier_eV": 0.13, "hse06_band_gap_eV": 0.54, "interface_energy_J_per_m2": 0.67, "interface_energy_with_no_reservoir_J_per_m2": 0.75, "values_are": "means over the cells", "cells_without_a_result": 0, "barrier_standard_error_eV": 0.14, "barrier_standard_error_is": "from the 0.14 eV by which such a contact's cells usually scatter", "chemical_potentials_against_the_elements_eV": {"Ga": -0.23, "Sb": -0.23, "Ni": -0.29, "Sn": -0.21}, "cells": [{"contact_face": "(001)", "contact_strains_percent": [0.8, 0.7], "area_angstrom2": 75.2, "formula": "Ga31Ni27Sb28Sn36", "electron_barrier_eV": 0.41, "hole_barrier_eV": 0.13, "interface_energy_J_per_m2": 0.67, "rough_electron_barriers_at_the_semiconductors_upper_and_lower_faces_from_the_field_in_its_middle_eV": [0.33, 0.49], "k_mesh": [4, 4, 1], "largest_force_eV_per_angstrom": 0.054, "relaxation_settled": true, "thickest_mixed_layer_angstrom": 0.0, "contact_atoms": 63, "contact_atoms_over_3.6_angstrom_from_the_semiconductors": 44, "structure_from_the_learned_potential": {"lattice_angstrom": [[8.672, 0.0, 0.0], [0.0, 8.672, 0.0], [2.533, -0.126, 37.616]], "species": ["Sn", "Sn", "Sn", "Sn", "Sn", "Sn", "Ni", "Ni", "Ni", "Sn", "Sn", "Sn", "Sn", "Sn", "Ni", "Sn", "Ni", "Ni", "Ga", "Ga", "Ga", "Sb", "Sb", "Sb", "Sb", "Ga", "Ga", "Ga", "Ga", "Sb", "Sb", "Sb", "Sb", "Ga", "Ga", "Ga", "Ga", "Sb", "Sb", "Sb", "Sb", "Ga", "Ga", "Ga", "Ga", "Sb", "Sb", "Sb", "Sb", "Ga", "Ga", "Ga", "Ga", "Sb", "Sb", "Sb", "Sb", "Ga", "Ga", "Ga", "Ga", "Sb", "Sb", "Sb", "Sb", "Ga", "Ga", "Ga", "Ga", "Sb", "Sb", "Sb", "Sb", "Ga", "Ga", "Ga", "Ga", "Ni", "Ni", "Sn", "Ni", "Sn", "Sn", "Sn", "Sn", "Sn", "Ni", "Ni", "Ni", "Sn", "Sn", "Sn", "Sn", "Sn", "Sn", "Ni", "Ni", "Ni", "Ni", "Ni", "Ni", "Sn", "Sn", "Sn", "Sn", "Sn", "Sn", "Ni", "Ni", "Ni", "Sn", "Sn", "Sn", "Sn", "Sn", "Sn", "Ni", "Ni", "Ni", "Ni", "Ni", "Ni"], "cartesian_positions_angstrom": [[1.058, 1.785, -16.097], [3.985, 7.513, -16.068], [6.856, 4.658, -16.037], [4.564, 2.315, -15.512], [7.462, 8.112, -15.453], [1.724, 5.279, -15.252], [2.844, 0.64, -14.607], [5.792, 6.445, -14.507], [8.621, 3.607, -14.461], [7.027, 1.864, -13.534], [4.283, 4.708, -13.424], [1.186, 7.786, -13.363], [1.656, 2.365, -13.152], [4.661, 8.319, -13.108], [4.298, 2.181, -12.987], [7.678, 5.433, -12.97], [7.288, 7.985, -12.898], [5.57, 6.371, -11.768], [3.036, 6.5, -11.45], [5.693, 2.163, -11.048], [3.024, 2.198, -10.898], [6.515, 8.404, -10.231], [6.331, 4.547, -10.074], [2.144, 4.467, -9.886], [2.228, 8.587, -9.874], [8.605, 8.631, -8.515], [8.534, 4.388, -8.501], [4.441, 8.606, -8.435], [4.294, 4.381, -8.342], [4.351, 6.517, -6.828], [4.362, 2.144, -6.914], [-0.013, 6.512, -6.904], [-0.03, 2.172, -6.98], [6.504, 2.168, -5.366], [6.504, 6.504, -5.366], [2.168, 2.168, -5.366], [2.168, 6.504, -5.366], [6.504, 4.336, -3.833], [6.504, 8.672, -3.833], [2.168, 4.336, -3.833], [2.168, 8.672, -3.833], [0.0, 0.0, -2.3], [0.0, 4.336, -2.3], [4.336, 0.0, -2.3], [4.336, 4.336, -2.3], [0.0, 2.168, -0.766], [0.0, 6.504, -0.766], [4.336, 2.168, -0.766], [4.336, 6.504, -0.766], [2.168, 6.504, 0.766], [2.168, 2.168, 0.766], [6.504, 6.504, 0.766], [6.504, 2.168, 0.766], [2.168, 8.672, 2.3], [2.168, 4.336, 2.3], [6.504, 8.672, 2.3], [6.504, 4.336, 2.3], [4.336, 4.336, 3.833], [4.336, 0.0, 3.833], [0.0, 4.336, 3.833], [0.0, 0.0, 3.833], [4.336, 6.504, 5.366], [4.336, 2.168, 5.366], [0.0, 6.504, 5.366], [0.0, 2.168, 5.366], [6.499, 2.185, 6.916], [6.478, 6.559, 6.876], [2.17, 2.19, 6.924], [2.197, 6.406, 6.903], [2.267, 8.622, 8.337], [6.432, 0.043, 8.49], [6.448, 4.401, 8.451], [2.178, 4.272, 8.64], [0.058, 7.91, 9.507], [8.599, 5.268, 9.69], [4.369, 5.382, 9.939], [4.271, 8.032, 10.04], [2.88, 3.867, 11.408], [5.635, 0.71, 11.502], [5.41, 3.279, 11.563], [8.657, 6.651, 11.602], [8.352, 0.634, 11.718], [2.507, 6.433, 11.798], [3.038, 1.259, 12.041], [0.31, 3.999, 12.172], [6.144, 6.903, 12.186], [4.44, 5.256, 13.084], [7.238, 2.4, 13.1], [1.491, 8.25, 13.234], [5.558, 0.713, 14.063], [2.74, 3.629, 14.055], [8.516, 6.512, 14.138], [6.189, 4.192, 14.664], [3.324, 7.081, 14.708], [0.371, 1.336, 14.726], [5.941, 6.844, 14.844], [0.176, 3.97, 14.817], [3.056, 1.09, 14.792], [1.884, 2.797, 16.441], [4.778, 8.578, 16.452], [7.672, 5.683, 16.456], [7.428, 8.35, 16.593], [1.668, 5.453, 16.59], [4.551, 2.565, 16.58], [5.126, 6.019, 17.214], [7.992, 3.146, 17.193], [2.238, 0.243, 17.188], [3.461, 4.362, 18.136], [6.337, 1.489, 18.149], [0.587, 7.254, 18.137], [1.783, 2.708, 19.05], [4.686, 8.481, 19.078], [7.59, 5.6, 19.076], [8.153, 0.382, 19.672], [2.39, 6.153, 19.709], [5.254, 3.307, 19.707], [5.031, 5.931, 19.835], [7.919, 3.064, 19.804], [2.143, 0.151, 19.808], [0.971, 1.879, 21.427], [3.861, 7.633, 21.486], [6.751, 4.781, 21.479]]}, "structure_relaxed_in_r2scan": {"lattice_angstrom": [[8.672, 0.0, 0.0], [0.0, 8.672, 0.0], [2.526, -0.13, 37.699]], "species": ["Sn", "Sn", "Sn", "Sn", "Sn", "Sn", "Ni", "Ni", "Ni", "Sn", "Sn", "Sn", "Sn", "Sn", "Ni", "Sn", "Ni", "Ni", "Ga", "Ga", "Ga", "Sb", "Sb", "Sb", "Sb", "Ga", "Ga", "Ga", "Ga", "Sb", "Sb", "Sb", "Sb", "Ga", "Ga", "Ga", "Ga", "Sb", "Sb", "Sb", "Sb", "Ga", "Ga", "Ga", "Ga", "Sb", "Sb", "Sb", "Sb", "Ga", "Ga", "Ga", "Ga", "Sb", "Sb", "Sb", "Sb", "Ga", "Ga", "Ga", "Ga", "Sb", "Sb", "Sb", "Sb", "Ga", "Ga", "Ga", "Ga", "Sb", "Sb", "Sb", "Sb", "Ga", "Ga", "Ga", "Ga", "Ni", "Ni", "Sn", "Ni", "Sn", "Sn", "Sn", "Sn", "Sn", "Ni", "Ni", "Ni", "Sn", "Sn", "Sn", "Sn", "Sn", "Sn", "Ni", "Ni", "Ni", "Ni", "Ni", "Ni", "Sn", "Sn", "Sn", "Sn", "Sn", "Sn", "Ni", "Ni", "Ni", "Sn", "Sn", "Sn", "Sn", "Sn", "Sn", "Ni", "Ni", "Ni", "Ni", "Ni", "Ni"], "cartesian_positions_angstrom": [[1.078, 1.798, -16.126], [3.988, 7.521, -16.117], [6.863, 4.663, -16.092], [4.556, 2.319, -15.542], [7.464, 8.115, -15.491], [1.738, 5.269, -15.269], [2.852, 0.634, -14.623], [5.771, 6.451, -14.576], [8.619, 3.592, -14.512], [6.998, 1.885, -13.582], [4.305, 4.704, -13.453], [1.203, 7.729, -13.402], [1.622, 2.327, -13.158], [4.666, 8.3, -13.128], [4.339, 2.174, -13.016], [7.641, 5.433, -13.044], [7.29, 7.988, -12.948], [5.585, 6.378, -11.765], [3.018, 6.522, -11.45], [5.7, 2.181, -11.066], [3.021, 2.192, -10.936], [6.5, 8.412, -10.225], [6.317, 4.564, -10.056], [2.162, 4.467, -9.878], [2.24, 8.601, -9.844], [8.596, 8.632, -8.512], [8.528, 4.387, -8.509], [4.464, 8.589, -8.421], [4.299, 4.387, -8.321], [4.35, 6.517, -6.809], [4.358, 2.136, -6.909], [-0.012, 6.511, -6.904], [-0.034, 2.172, -6.978], [6.504, 2.168, -5.366], [6.504, 6.504, -5.366], [2.168, 2.168, -5.366], [2.168, 6.504, -5.366], [6.504, 4.336, -3.833], [6.504, 8.672, -3.833], [2.168, 4.336, -3.833], [2.168, 8.672, -3.833], [0.0, 0.0, -2.3], [0.0, 4.336, -2.3], [4.336, 0.0, -2.3], [4.336, 4.336, -2.3], [0.0, 2.168, -0.766], [0.0, 6.504, -0.766], [4.336, 2.168, -0.766], [4.336, 6.504, -0.766], [2.168, 6.504, 0.766], [2.168, 2.168, 0.766], [6.504, 6.504, 0.766], [6.504, 2.168, 0.766], [2.168, 8.672, 2.3], [2.168, 4.336, 2.3], [6.504, 8.672, 2.3], [6.504, 4.336, 2.3], [4.336, 4.336, 3.833], [4.336, 0.0, 3.833], [0.0, 4.336, 3.833], [0.0, 0.0, 3.833], [4.336, 6.504, 5.366], [4.336, 2.168, 5.366], [0.0, 6.504, 5.366], [0.0, 2.168, 5.366], [6.491, 2.192, 6.909], [6.476, 6.525, 6.834], [2.172, 2.183, 6.931], [2.212, 6.395, 6.918], [2.279, 8.621, 8.354], [6.459, -0.015, 8.377], [6.424, 4.403, 8.47], [2.165, 4.274, 8.647], [0.051, 7.933, 9.534], [8.59, 5.272, 9.711], [4.361, 5.451, 9.993], [4.351, 8.107, 10.024], [2.878, 3.902, 11.378], [5.606, 0.756, 11.593], [5.427, 3.301, 11.585], [8.646, 6.644, 11.614], [8.379, 0.675, 11.721], [2.502, 6.48, 11.803], [3.03, 1.263, 12.051], [0.293, 4.014, 12.185], [6.146, 6.928, 12.204], [4.44, 5.254, 13.045], [7.239, 2.401, 13.126], [1.482, 8.258, 13.245], [5.574, 0.721, 14.121], [2.742, 3.64, 14.057], [8.512, 6.519, 14.148], [6.17, 4.19, 14.672], [3.32, 7.075, 14.715], [0.351, 1.318, 14.755], [5.931, 6.824, 14.859], [0.165, 3.955, 14.83], [3.035, 1.079, 14.785], [1.918, 2.819, 16.458], [4.805, 8.597, 16.48], [7.701, 5.718, 16.483], [7.45, 8.372, 16.609], [1.697, 5.475, 16.593], [4.573, 2.584, 16.572], [5.135, 6.018, 17.228], [8.0, 3.164, 17.206], [2.241, 0.255, 17.201], [3.459, 4.358, 18.16], [6.341, 1.493, 18.168], [0.597, 7.252, 18.164], [1.771, 2.702, 19.086], [4.684, 8.476, 19.111], [7.586, 5.603, 19.11], [8.139, 0.366, 19.718], [2.375, 6.13, 19.761], [5.228, 3.286, 19.755], [5.01, 5.922, 19.857], [7.885, 3.042, 19.83], [2.13, 0.124, 19.837], [0.977, 1.88, 21.453], [3.874, 7.654, 21.529], [6.74, 4.775, 21.492]]}}], "notes_on_the_results": {"notes": ["the search could add or remove atoms at the chemical potentials given, as if from a reservoir, and the interface energy includes what that gained; had the two crystals been their only source, with pure elements left over, the same cells would give 0.75 J/m², or less if those elements reacted in turn", "the calculated gap is 0.2 to 0.4 eV narrower than the measured one"]}, "run_times": ["structure search with the learned potential PET-MAD (122 atoms): 880 s on 16 vCPUs (AMD EPYC).", "r²SCAN relaxation in our DFT code (122 atoms): 168 s on 16 vCPUs (AMD EPYC).", "r²SCAN single point in our DFT code (122 atoms): 1,442 s on 16 vCPUs (AMD EPYC)."]}